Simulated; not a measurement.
{"formula": "Hf2Co4P3", "space_group": "P-62m", "property": "magnetic ground state among collinear orders", "method": {"name": "r²SCAN", "program": "dft", "known_error": "On metals of V to Ni other than oxides and halides in our tests, it told rightly whether a magnet has a net moment or is an antiferromagnet in 82 of 96, made strong magnets' net moments 14% too large on average, and gave moments to 13 of 22 that have no magnetic order. Its competing phases and elements may have used any of our builds. Put on one zero, their energies agreed within 0.13 meV per atom in nine of ten, but about one magnetic run in fifty ended in another state."}, "notes": ["The moments are spins alone, and a site's is that within a sphere whose radius is about 0.4 of its atom's shortest bond.", "A label such as Co1 counts that element's sites, in the structure's order.", "The values with spin–orbit coupling rest on a further run, with no atom moved and the spins started along c. All the others leave it out.", "The polarisation is averaged over about 0.1 eV.", "Moments that are too large can reverse the polarisation's sign, as they do in iron.", "In our tests r²SCAN made most magnetic metals' net moments too large, a few by over half. A weak moment can be several times too large, and even a large one may not be real."], "caution": "Some of these results are doubtful; see the notes after them.", "values": {"magnetic_order": "ferromagnetic", "kind_of_order_is_decided_in_this_method": false, "net_moment_μB_per_formula_unit": 0.52, "magnetisation_T": 0.054, "site_moments_μB": {"Co1": -0.09, "Co2": 0.48, "Co3": 0.28, "Co4": -0.07}, "spin_polarisation_at_fermi_level_percent": 87, "with_spin_orbit": {"sizes_of_spin_moments_μB": {"Co": {"from": 0.06, "to": 0.48}}, "net_spin_moment_μB_per_formula_unit": 0.52}, "without_it_on_the_same_k_points": {"sizes_of_spin_moments_μB": {"Co": {"from": 0.07, "to": 0.48}}, "net_spin_moment_μB_per_formula_unit": 0.52}, "list_of_orders": [{"order": "spins opposed in none of the Co2–Co2 pairs at 3.62 Å, none of the Co3–Co3 pairs at 3.99 Å and 2/3 at 5.27 Å", "energy_meV_per_magnetic_atom": -0.4}, {"order": "parallel spins", "energy_meV_per_magnetic_atom": 0}, {"order": "spins opposed in none of the Co2–Co2 pairs at 3.62 Å, 2/3 of the Co3–Co3 pairs at 3.99 Å and 2/3 at 5.27 Å", "energy_meV_per_magnetic_atom": 2.0}]}, "structure": {"cell": {"a": 11.957, "c": 3.622}, "sites": [["Hf", "2c", "1/3", "2/3", 0], ["Hf", "3f", 0.4434, 0, 0], ["Hf", "3g", 0.8254, 0, 0.5], ["Co", "1a", 0, 0, 0], ["Co", "3g", 0.2781, 0, 0.5], ["Co", "6j", 0.1798, 0.3727, 0], ["Co", "6k", 0.127, 0.6439, 0.5], ["P", "3f", 0.1753, 0, 0], ["P", "3f", 0.6551, 0, 0], ["P", "6k", 0.1737, 0.482, 0.5]], "relaxed_in": "r²SCAN", "starting_structure": "a calculated one from the Materials Project"}, "ground_state": {"method": "r²SCAN", "program": "dft", "energy_above_hull_meV_per_atom": 0}, "notes_on_the_results": {"notes": ["By their coarse meshes of k-points, the list's energies can be several meV off.", "The magnetic order is undecided, since the lowest states are too close to rank with confidence. One of them has opposed spins and no net moment, and the values are for another.", "No state is clearly lower than this one, of those found from 59 collinear starts. The list's distances and energies, per magnetic atom, are from rougher runs with fewer k-points, on the structure relaxed from parallel spins. With the full k-points, and relaxed only where that promised a gain, the best other state lies 0.4 meV per magnetic atom lower. That is so slight that parallel spins are shown by convention. The list leaves out further states, from +2.3 up. The atoms that count as magnetic here are 56% of the Co.", "The minority spin has a gap of 0.33 eV, with the Fermi level within 0.05 eV of its lower edge."]}}